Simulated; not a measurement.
{"formula": "Eu2OsH6", "space_group": "Fm-3m", "property": "effective masses", "method": {"name": "r²SCAN without spin–orbit coupling or phonons, as the bare bands' conductivity masses, averaged over each edge's carriers at 300 K", "program": "The DFT code and BoltzTraP2 26.3.1", "known_error": "We have no test on magnets or on bands as narrow as its holes', whose masses depend strongly on the functional, and whose real carriers often hop as small polarons."}, "notes": ["The distance to the next band is the least at one k-point, among the states within 0.1 eV of the edge.", "A density-of-states mass is that of one band with both spins which would hold as many carriers.", "The moments are held in their order, which a real crystal may have lost at 300 K. Another order, even of nearly the same energy, can halve or double a heavy mass.", "Values are capped at 50 mₑ. A heavier mass is only rough, and the interpolation's noise can make it far too light.", "r²SCAN puts europium's filled 4f states too high, so the holes here may be theirs where a real crystal's aren't.", "Coordinates of k are in the reciprocal axes of the conventional cell.", "The remaining notes are on the crystal's structure and ground state.", "r²SCAN can make the volume of a compound of divalent Eu 5% too small.", "r²SCAN puts europium's filled 4f states too high, so the real gap may be much wider than r²SCAN's.", "The ground state's two gaps alone don't show whether spin–orbit coupling has inverted the bands.", "With spin–orbit coupling a gap in r²SCAN is usually too narrow, unless the bands are inverted, so it needn't be nearer the real one than the gap without.", "r²SCAN can choose the wrong magnetic order, or give one to a crystal that really has none."], "caution": "Some of these results are doubtful; see the notes after them.", "values": {"electron_mass_mₑ": 1.2, "electron_density_of_states_mass_mₑ": 1.7, "effective_density_of_conduction_states_at_300_K_per_cm3": 5.6e+19, "conduction_bottom_at": "X", "distance_to_the_next_conduction_band_of_its_spin_eV": 0.15, "distance_to_the_conduction_bottom_of_the_other_spin_eV": 0.13, "hole_mass_mₑ": "over 50", "hole_density_of_states_mass_mₑ": 37, "effective_density_of_valence_states_at_300_K_per_cm3": 5.7e+21, "valence_top_at": "near k = (0.6, 0.6, 0)", "distance_to_the_next_valence_band_of_its_spin_eV": 0.0, "distance_to_the_valence_top_of_the_other_spin_eV": 2.38}, "structure": {"cell": {"a": 7.501}, "sites": [["Eu", "8c", 0.25, 0.25, 0.25], ["Os", "4a", 0, 0, 0], ["H", "24e", 0.2302, 0, 0]], "relaxed_in": "r²SCAN", "starting_structure": "a calculated one, made by putting other elements into a structure from the Materials Project or the Crystallography Open Database and relaxing it with the learned potential PET-OMat"}, "ground_state": {"method": "r²SCAN", "program": "dft", "energy_above_hull_meV_per_atom": 0, "magnetic_order": "ferromagnetic"}, "notes_on_the_results": {"notes": ["Spin–orbit coupling, which is left out, takes much of r²SCAN's gap, so the real masses may be far from these, and even several times lighter.", "Holes, whose edge lies at a point near k = (0.6, 0.6, 0): 52 mₑ in all directions. Their density-of-states mass, that of one band with both spins which would hold as many carriers as all their valleys do, is 37.1 mₑ. At the edge's own wavevector, the next band of its spin lies 0.09 eV lower. Among the states within 0.1 eV of the edge, that vertical distance falls to zero. The other spin's edge lies about 2.38 eV lower.", "The gap of these bands, 0.31 eV, is well under HSE06's, 2.06, so their edges may be other states than the real ones, or have other shapes."]}, "run_times": {"this_property": ["r²SCAN single point with band energies, 2 runs (9 atoms, 8×8×8 k-mesh, spin-polarised): 7 s (bands at 29 k-points) and 13 s (bands at 1 k-point) on 4 vCPUs (Intel Xeon).", "r²SCAN single point with band energies, 4 runs (9 atoms, 8×8×8 k-mesh, spin-polarised): from 7 s (bands at 95 k-points) to 9 s (bands at 139 k-points) on 16 vCPUs, summing to 31 s.", "BoltzTraP2, band interpolation and Boltzmann transport (9 atoms, 17 bands, 227 irreducible k-points): 9 s on 4 vCPUs (AMD EPYC).", "Together these used 10 vCPU-minutes."]}}